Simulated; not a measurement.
{"formula": "C18H8N2", "space_group": "P2_1/c", "property": "electric field gradients and quadrupole couplings", "method": {"name": "r²SCAN+rVV10", "program": "dft", "known_error": "In our tests on 74 crystals, 83 quadrupole couplings of various elements lay typically 10% from the measured ones, and within 25% four times in five, though small ones can be far off."}, "notes": ["The gradients are for atoms at rest. Vzz is the tensor's principal value of largest size. A coupling is the size of eQVzz/h, for the isotope's tabulated quadrupole moment Q (Stone, IAEA, INDC(NDS)-0833, 2021). A site's number counts its element's sites in the structure's order.", "Our tests had no ²H, and no ¹⁴N in a molecule. Where water or a CH₃, NH₃ or NH₄ group turns, a measured coupling is an average, and can be far smaller.", "The remaining notes are on the crystal's structure and ground state.", "In a crystal of molecules, the gap in r²SCAN+rVV10 was typically 35 to 45% narrower than by G₀W₀ in our tests."], "caution": "Some of these results are doubtful; see the notes after them.", "values": {"sites": {"C1": {"Vzz_1e21_V_per_m2": 2.73, "asymmetry": 0.27}, "C2": {"Vzz_1e21_V_per_m2": 3.07, "asymmetry": 0.56}, "C3": {"Vzz_1e21_V_per_m2": -1.55, "asymmetry": 0.02}, "C4": {"Vzz_1e21_V_per_m2": 2.94, "asymmetry": 0.52}, "C5": {"Vzz_1e21_V_per_m2": 2.33, "asymmetry": 0.97}, "C6": {"Vzz_1e21_V_per_m2": 3.3, "asymmetry": 0.36}, "C7": {"Vzz_1e21_V_per_m2": -1.67, "asymmetry": 0.02}, "C8": {"Vzz_1e21_V_per_m2": -2.65, "asymmetry": 0.06}, "C9": {"Vzz_1e21_V_per_m2": -1.41, "asymmetry": 0.14}, "H1": {"Vzz_1e21_V_per_m2": 2.87, "asymmetry": 0.07, "isotope": "2H", "quadrupole_coupling_size_MHz": 0.199, "highest_NQR_line_MHz": 0.152}, "H2": {"Vzz_1e21_V_per_m2": 2.81, "asymmetry": 0.07, "isotope": "2H", "quadrupole_coupling_size_MHz": 0.194, "highest_NQR_line_MHz": 0.149}, "H3": {"Vzz_1e21_V_per_m2": 2.8, "asymmetry": 0.07, "isotope": "2H", "quadrupole_coupling_size_MHz": 0.194, "highest_NQR_line_MHz": 0.149}, "H4": {"Vzz_1e21_V_per_m2": 2.65, "asymmetry": 0.07, "isotope": "2H", "quadrupole_coupling_size_MHz": 0.183, "highest_NQR_line_MHz": 0.141}, "N": {"Vzz_1e21_V_per_m2": -10.1, "asymmetry": 0.36, "Vzz_axis": "at 58° to its shortest bond (to C)", "isotope": "14N", "quadrupole_coupling_size_MHz": 4.97, "highest_NQR_line_MHz": 4.18}}}, "structure": {"cell": {"a": 3.708, "b": 17.658, "c": 9.701, "beta": 101.58}, "sites": [["C", "4e", 0.0044, 0.0985, 0.1278], ["C", "4e", 0.0685, 0.7496, 0.3308], ["C", "4e", 0.0905, 0.0165, 0.5582], ["C", "4e", 0.1742, 0.1352, 0.2497], ["C", "4e", 0.2148, 0.6412, 0.4792], ["C", "4e", 0.2504, 0.7192, 0.4574], ["C", "4e", 0.2596, 0.0463, 0.6669], ["C", "4e", 0.3989, 0.607, 0.6046], ["C", "4e", 0.4382, 0.0778, 0.7861], ["H", "4e", 0.0402, 0.0382, 0.1155], ["H", "4e", 0.0931, 0.6904, 0.8101], ["H", "4e", 0.3472, 0.1036, 0.3339], ["H", "4e", 0.4223, 0.7534, 0.5376], ["N", "4e", 0.1406, 0.2093, 0.2717]], "relaxed_in": "r²SCAN+rVV10", "starting_structure": "a measured one from the Crystallography Open Database"}, "ground_state": {"method": "r²SCAN+rVV10", "program": "dft", "energy_above_hull_meV_per_atom": 477, "magnetic_order": "none"}, "notes_on_the_results": {"notes": ["By Löwdin's projections, N's p orbital along the axis of Vzz holds 1.62 electrons, and the two across it 1.13 each on average. These counts move charge from anions to cations, so they compare only between sites with like neighbours, and to about 0.03 electron. In our tests such counts followed large changes of a gradient, but not always those of about 10%.", "Where the asymmetry is near 1, Vzz's sign and axis say little."]}, "run_times": {"this_property": ["r²SCAN+rVV10 single point with electric field gradients (56 atoms, 80 k-points): 19 s on 16 vCPUs (AMD EPYC).", "r²SCAN+rVV10 single point (56 atoms, 80 k-points): 31 s on 16 vCPUs (AMD EPYC).", "Together these used 13 vCPU-minutes."]}}